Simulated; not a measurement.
{"formula": "CsRb2K3Cl6", "space_group": "C2/m", "property": "electric field gradients and quadrupole couplings", "method": {"name": "r²SCAN+rVV10", "program": "dft", "known_error": "In our tests on 74 crystals, 83 quadrupole couplings of various elements lay typically 10% from the measured ones, and within 25% four times in five, though small ones can be far off."}, "notes": ["The gradients are for atoms at rest. Vzz is the tensor's principal value of largest size. A coupling is the size of eQVzz/h, for the isotope's tabulated quadrupole moment Q (Stone, IAEA, INDC(NDS)-0833, 2021). A site's number counts its element's sites in the structure's order.", "The remaining notes are on the crystal's structure and ground state.", "The gap of a halide in r²SCAN+rVV10 is typically 25 to 35% too narrow, by our tests."], "caution": "Some of these results are doubtful; see the notes after them.", "values": {"sites": {"Cs": {"Vzz_1e21_V_per_m2": -3.77, "asymmetry": 0.67, "isotope": "133Cs", "quadrupole_coupling_size_MHz": 0.313, "highest_NQR_line_MHz": 0.064}, "Rb": {"Vzz_1e21_V_per_m2": -1.77, "asymmetry": 0.29, "isotope": "87Rb", "quadrupole_coupling_size_MHz": 5.7, "highest_NQR_line_MHz": 2.89}, "K1": {"Vzz_1e21_V_per_m2": -0.75, "asymmetry": 0.71, "isotope": "39K", "quadrupole_coupling_size_MHz": 1.1, "highest_NQR_line_MHz": 0.595}, "K2": {"Vzz_1e21_V_per_m2": 0.53, "asymmetry": 0.98, "isotope": "39K", "quadrupole_coupling_size_MHz": 0.777, "highest_NQR_line_MHz": 0.446}, "Cl1": {"Vzz_1e21_V_per_m2": 0.177, "asymmetry": 0.55, "Vzz_axis": "at 49° to its shortest bond (to K)", "isotope": "35Cl", "quadrupole_coupling_size_MHz": 0.349, "highest_NQR_line_MHz": 0.183}, "Cl2": {"Vzz_1e21_V_per_m2": -0.69, "asymmetry": 0.07, "Vzz_axis": "along its bonds to Cs and K", "isotope": "35Cl", "quadrupole_coupling_size_MHz": 1.36, "highest_NQR_line_MHz": 0.678}, "Cl3": {"Vzz_1e21_V_per_m2": 0.78, "asymmetry": 0.38, "Vzz_axis": "along its bonds to K and Rb", "isotope": "35Cl", "quadrupole_coupling_size_MHz": 1.54, "highest_NQR_line_MHz": 0.787}}}, "structure": {"cell": {"a": 19.944, "b": 4.544, "c": 9.176, "beta": 103.82}, "sites": [["Cs", "2a", 0, 0, 0], ["Rb", "4i", 0.3326, 0, 0.6655], ["K", "2c", 0, 0, 0.5], ["K", "4i", 0.3339, 0, 0.169], ["Cl", "4i", 0.164, 0, 0.5897], ["Cl", "4i", 0.1739, 0, 0.0781], ["Cl", "4i", 0.4973, 0, 0.2701]], "relaxed_in": "r²SCAN+rVV10", "starting_structure": "a calculated one from the Alexandria database"}, "ground_state": {"method": "r²SCAN+rVV10", "program": "dft", "energy_above_hull_meV_per_atom": 17, "magnetic_order": "none"}, "notes_on_the_results": {"notes": ["By Löwdin's projections, Cl1's p orbital along the axis of Vzz holds 1.94 electrons, and the two across it 1.94 each on average; Cl2's p orbital along the axis of Vzz holds 1.90 electrons, and the two across it 1.92 each on average; Cl3's p orbital along the axis of Vzz holds 1.91 electrons, and the two across it 1.89 each on average. These counts move charge from anions to cations, so they compare only between sites with like neighbours, and to about 0.03 electron. In our tests an imbalance of under 0.2 electron followed the gradient poorly.", "Where the asymmetry is near 1, Vzz's sign and axis say little."]}, "run_times": {"this_property": ["r²SCAN+rVV10 single point with electric field gradients (12 atoms, 96 k-points): 10 s on 16 vCPUs (Intel Xeon).", "r²SCAN+rVV10 single point (12 atoms, 96 k-points): 19 s on 16 vCPUs (Intel Xeon).", "Together these used 7.7 vCPU-minutes."]}}